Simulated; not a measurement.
{"formula": "Fe2O3", "space_group": "Pbcn", "property": "band gap", "method": {"name": "HSE06, without phonons or spin–orbit coupling", "program": "dft", "known_error": "In our tests on 44 magnetic insulators of 3d metals, HSE06 missed the measured gap, mostly an edge of absorption, by 0.7 eV on average, and was usually too wide."}, "notes": ["HSE06's band edges were sought on its k-mesh, at points where the ground state's bands lie at or near their edges, and where its own levels pointed to a narrower gap. So a place that symmetry doesn't fix is usually taken from those bands, and is only rough.", "Excitations within a partly filled d shell can absorb light far below this gap.", "Coordinates of k are in the reciprocal axes of the conventional cell.", "The remaining notes are on the crystal's structure and ground state.", "A real form can lie above another if it is made at high pressure or temperature. DFT can also misrank two forms, as r²SCAN puts rutile above anatase, and hcp Co above bcc.", "r²SCAN+U can choose the wrong magnetic order, or give one to a crystal that really has none."], "values": {"band_gap_eV": 3.08, "gap_type": "indirect", "valence_top_at": "near k = (0.47, 0.5, 0.28)", "conduction_bottom_at": "near k = (0.08, 0.32, 0)", "least_direct_gap_eV": 3.16, "least_direct_gap_at": "near k = (0.14, 0.35, 0)", "sizes_of_the_largest_moments_within_atomic_spheres_μB": {"Fe": 3.96}}, "measured": ["Measured on Fe2O3 (α): band gap 2.1 eV (approximate, n-type).", "Measured on Fe2O3 (R-3c): band gap 2.3 eV (approximate).", "Measured on Fe2O3 (α): band gap 2.2 eV (n-type).", "Measured on Fe2O3 (R-3c): ordered moment 4.22 μB (powder, for Fe, neutron diffraction).", "Measured on Fe2O3 (hematite, R-3c): ordered moment 4.9 μB (for Fe, bulk).", "Measured on Fe2O3 (α, R-3c): ordered moment 4.9 μB (for Fe, 4.2 K).", "Measured on Fe2O3 (corundum, R-3c): smallest direct gap 2.58 eV (photoelectrochemical spectral response)."], "structure": {"cell": {"a": 7.423, "b": 5.07, "c": 5.242}, "sites": [["Fe", "8d", 0.113, 0.2479, 0.0274], ["O", "4c", 0, 0.9527, 0.25], ["O", "8d", 0.1538, 0.393, 0.4001]], "relaxed_in": "r²SCAN+U (U = 2.5 eV on Fe)", "starting_structure": "a calculated one from the Materials Project"}, "ground_state": {"method": "r²SCAN+U", "program": "dft", "energy_above_hull_meV_per_atom": 58, "band_gap_eV": 2.13, "magnetic_order": "antiferromagnetic"}, "notes_on_the_results": {"notes": ["The remaining notes are on the crystal's structure and ground state.", "The crystal lies 58 meV per atom above another structure of this formula, a measured one (COD 2101167) in space group R-3c."]}, "run_times": {"this_property": ["HSE06 single point with band energies (20 atoms, 32 k-points, bands at 6 k-points, spin-polarised): 3.2 min on 16 vCPUs (AMD EPYC)."]}}